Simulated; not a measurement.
{"formula": "SrCuMgF6", "space_group": "P-31c", "property": "band gap", "method": {"name": "HSE06, without phonons or spin–orbit coupling", "program": "dft", "known_error": "In our tests on 44 magnetic insulators of 3d metals, HSE06 missed the measured gap, mostly an edge of absorption, by 0.7 eV on average, and was usually too wide."}, "notes": ["The least direct gap is taken within one spin.", "Excitations within a partly filled d shell can absorb light far below this gap.", "The remaining notes are on the crystal's structure and ground state.", "r²SCAN can choose the wrong magnetic order, or give one to a crystal that really has none."], "caution": "The crystal's structure or ground state is in some doubt; see the notes after the results.", "values": {"band_gap_eV": 4.43, "gap_type": "indirect", "valence_top_at": "Γ", "conduction_bottom_at": "M", "least_direct_gap_eV": 4.47, "least_direct_gap_at": "Γ", "sizes_of_the_largest_moments_within_atomic_spheres_μB": {"Cu": 0.83}}, "structure": {"cell": {"a": 5.253, "c": 10.435}, "sites": [["Sr", "2b", 0, 0, 0], ["Cu", "2c", "1/3", "2/3", 0.25], ["Mg", "2d", "2/3", "1/3", 0.25], ["F", "12i", 0.0055, 0.3685, 0.6442]], "relaxed_in": "r²SCAN", "starting_structure": "a calculated one from the Alexandria database"}, "ground_state": {"method": "r²SCAN", "program": "dft", "energy_above_hull_meV_per_atom": 49, "band_gap_eV": 1.12, "magnetic_order": "ferromagnetic", "kind_of_order_is_decided_in_this_method": false}, "notes_on_the_results": {"notes": ["Both edges belong to the minority spin.", "The remaining notes are on the crystal's structure and ground state.", "The magnetic order is undecided, since the lowest states are too close to rank with confidence.", "The gap depends on the order: in r²SCAN and on the same k-points, another state, with opposed spins and no net moment, has a gap that is 0.05 eV wider.", "A distortion to a lower symmetry strains the crystal by up to 2.4% and shifts atoms by up to 0.09 Å, which is averaged out in the structure that is given."]}, "run_times": {"this_property": ["HSE06 single point with band energies (18 atoms, 30 k-points, bands at 4 k-points, spin-polarised): 47 s on 16 vCPUs (AMD EPYC)."]}}